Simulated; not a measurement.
{"formula": "Hf2V3Ni", "space_group": "R-3m", "property": "plasma frequency and Fermi velocity", "method": {"name": "r²SCAN", "program": "The DFT code and BoltzTraP2 26.3.1", "known_error": "In our tests on 28 metals, its plasma frequencies missed the measured ones by 13% in the median and were mostly too high, most of all in the magnets Fe and FeSn, at 1.7 and 2.6 times the measured."}, "notes": ["BoltzTraP2 interpolated the bands from 1652 irreducible k-points. The sums over the Fermi surface are at 300 K, without spin–orbit coupling. The plasma frequency is Drude's, unscreened. All electrons are taken to have one mean free path λ, which isn't calculated. Correlations that make electrons heavier are left out."], "structure": {"cell": {"a": 5.02, "c": 12.794}, "sites": [["Hf", "6c", 0, 0, 0.3738], ["V", "9d", 0.5, 0, 0.5], ["Ni", "3a", 0, 0, 0]], "relaxed_in": "r²SCAN", "starting_structure": "a calculated one from the Alexandria database"}, "values": {"plasma_frequency_eV": 3.24, "rms_fermi_velocity_1e5_m_per_s": 2.6, "resistivity_times_mean_free_path_1e-16_ohm_m2": 13.2, "lowest_plasma_frequency_eV": 2.71, "highest_plasma_frequency_eV": 3.47, "resistivity_times_mean_free_path_along_best_axis_1e-16_ohm_m2": 11.7, "resistivity_times_mean_free_path_along_worst_axis_1e-16_ohm_m2": 17.8}, "ground_state": {"method": "r²SCAN", "program": "dft", "energy_above_hull_meV_per_atom": 1, "magnetic_order": "none"}, "notes_on_the_results": {"notes": ["The plasma frequency is 3.47 eV in the ab plane and 2.71 along c, with a root mean square of 3.24. On their own k-mesh, these sums have 0.92 states per eV and atom at the Fermi level.", "The resistivity times λ is 11.7 × 10⁻¹⁶ Ω m² in the ab plane and 17.8 along c, with a harmonic mean of 13.2."]}, "run_times": {"this_property": ["r²SCAN single point with band energies, 5 runs (6 atoms, 8×8×8 k-mesh): from 13 s (bands at 85 k-points) to 29 s (bands at 320 k-points) on 4 vCPUs (AMD EPYC), summing to 1.7 min.", "r²SCAN single point with band energies, 2 runs (6 atoms, 8×8×8 k-mesh): 11 s (bands at 580 k-points) and 19 s (bands at 1,652 k-points) on 16 vCPUs (AMD EPYC).", "BoltzTraP2, band interpolation and Boltzmann transport, 4 runs (6 atoms, 7 bands): from 7 s (85 irreducible k-points) to 20 s (1,652 irreducible k-points) on 4 vCPUs (AMD EPYC), summing to 42 s.", "Together these used 18 vCPU-minutes."]}}